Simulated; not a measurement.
{"formula": "SiC", "space_group": "R3m", "property": "phonon spectrum", "method": {"name": "harmonic phonons by finite displacements in r²SCAN", "program": "The DFT code for the forces and phonopy 4.13 for the interpolation, with our own scripts for the force constants and sums", "known_error": "In our tests of r²SCAN on insulators without moments, the highest optical frequency at Γ, without any longitudinal shift, was typically 1.3% from the measured one (91 crystals) and the entropy at 298 K 1.2% (62), with nine in ten within about 6 and 4%, but one soft polar mode was 30% too low."}, "notes": ["The force constants are from frozen waves at 8 distinct wavevectors, on a superlattice that is at least 12 Å across.", "The LO–TO splitting is from Born charges and ε∞ found by perturbation theory with r²SCAN.", "The optical frequencies at Γ are without the shift of the longitudinal modes.", "The sums over the modes are given whether or not the crystal survives to each temperature, and leave out anharmonicity and thermal expansion.", "An instability between the calculated wavevectors could be missed, as could a weak one to a uniform strain.", "The Debye temperature is that of a Debye spectrum with the same mean frequency, and can lie far from the usual one, which rests on the sound waves.", "The dispersion's lines are in the reciprocal axes of the conventional cell, and run from Γ up to the wave that doubles the primitive cell. A point with * is interpolated, which is least sure for the lowest branches, and can make a real mode imaginary. At ζ = 0 the longitudinal modes have their shift for that direction.", "Wavevectors q are in the reciprocal axes of the conventional cell.", "The remaining notes are on the crystal's structure and ground state.", "The gap in r²SCAN is typically 20 to 30% too narrow, by our tests."], "structure": {"cell": {"a": 3.078, "c": 83.093}, "sites": [["Si", "3a", 0, 0, 0], ["Si", "3a", 0, 0, 0.0606], ["Si", "3a", 0, 0, 0.1213], ["Si", "3a", 0, 0, 0.2424], ["Si", "3a", 0, 0, 0.3031], ["Si", "3a", 0, 0, 0.4243], ["Si", "3a", 0, 0, 0.5152], ["Si", "3a", 0, 0, 0.6061], ["Si", "3a", 0, 0, 0.697], ["Si", "3a", 0, 0, 0.8182], ["Si", "3a", 0, 0, 0.8788], ["C", "3a", 0, 0, 0.0227], ["C", "3a", 0, 0, 0.0833], ["C", "3a", 0, 0, 0.144], ["C", "3a", 0, 0, 0.2652], ["C", "3a", 0, 0, 0.3258], ["C", "3a", 0, 0, 0.4471], ["C", "3a", 0, 0, 0.538], ["C", "3a", 0, 0, 0.6289], ["C", "3a", 0, 0, 0.7198], ["C", "3a", 0, 0, 0.8409], ["C", "3a", 0, 0, 0.9016]], "relaxed_in": "r²SCAN", "starting_structure": "a calculated one from the Materials Project"}, "values": {"has_imaginary_modes": false, "highest_frequency_cm-1": 978, "optical_frequencies_at_gamma_cm-1": [86, 86, 86, 86, 158, 158, 159, 159, 162, 162, 215, 215, 216, 216, 251, 251, 253, 253, 269, 269, 270, 270, 307, 310, 438, 440, 542, 545, 606, 607, 769, 769, 770, 770, 772, 772, 774, 774, 782, 782, 784, 784, 789, 790, 790, 791, 791, 797, 797, 798, 798, 800, 800, 850, 850, 880, 881, 917, 918, 945, 950, 966, 967], "highest_longitudinal_frequency_at_gamma_cm-1": 978, "frequencies_at_zone_boundary_cm-1": {"q = (0, 0, 3/2)": [44, 44, 44, 44, 80, 80, 124, 124, 126, 126, 190, 190, 191, 191, 234, 234, 236, 236, 238, 238, 263, 263, 263, 263, 272, 272, 376, 378, 492, 499, 581, 582, 616, 769, 769, 770, 770, 771, 771, 774, 774, 781, 781, 786, 786, 787, 787, 794, 794, 794, 794, 799, 799, 800, 800, 845, 863, 863, 897, 901, 933, 934, 957, 960, 971, 971], "q = (1/2, 0, 1/2)": [271, 285, 285, 295, 309, 310, 314, 317, 333, 344, 345, 365, 366, 374, 376, 376, 377, 379, 403, 412, 416, 427, 554, 556, 566, 571, 585, 588, 600, 616, 622, 625, 629, 759, 762, 763, 763, 763, 764, 766, 768, 768, 768, 770, 770, 770, 772, 772, 772, 772, 773, 784, 789, 789, 793, 839, 841, 842, 845, 851, 854, 857, 858, 861, 863, 864], "q = (0, 1/2, 1)": [275, 275, 299, 299, 299, 300, 321, 328, 330, 331, 356, 357, 371, 372, 372, 377, 378, 386, 399, 410, 420, 427, 554, 556, 565, 571, 585, 588, 601, 613, 624, 625, 629, 759, 762, 763, 763, 763, 764, 765, 768, 768, 769, 769, 770, 770, 771, 771, 772, 772, 773, 784, 788, 789, 793, 839, 841, 842, 845, 852, 855, 855, 860, 861, 862, 864]}, "dispersion_cm-1": {"(ζ, 0, 0)": {"ζ = 0": [0, 0, 0, 86, 86, 86, 86, 158, 158, 159, 159, 162, 162, 215, 215, 216, 216, 251, 251, 253, 253, 269, 269, 270, 270, 307, 310, 438, 440, 542, 545, 606, 607, 769, 769, 770, 770, 772, 772, 774, 774, 782, 782, 784, 784, 789, 790, 790, 791, 791, 797, 797, 798, 798, 800, 850, 850, 880, 881, 917, 918, 945, 950, 966, 967, 978], "ζ = 3/4": [206, 213, 215, 222, 232, 243, 251, 264, 272, 290, 305, 307, 319, 326, 330, 336, 339, 367, 369, 374, 386, 409, 420, 422, 428, 439, 453, 465, 491, 507, 531, 543, 554, 761, 762, 763, 766, 770, 772, 774, 775, 776, 776, 777, 778, 779, 782, 783, 784, 785, 787, 787, 789, 789, 792, 862, 866, 871, 883, 891, 908, 914, 928, 932, 939, 940], "ζ = 3/2": [275, 275, 298, 298, 299, 300, 320, 327, 330, 331, 356, 357, 369, 372, 372, 376, 377, 383, 396, 406, 415, 422, 549, 552, 559, 564, 578, 580, 593, 607, 617, 618, 621, 757, 760, 761, 763, 763, 763, 763, 764, 767, 768, 768, 768, 769, 769, 770, 771, 772, 773, 778, 783, 784, 788, 825, 827, 830, 833, 837, 842, 843, 846, 851, 857, 860]}, "(ζ, ζ, 0)": {"ζ = 0": [0, 0, 0, 86, 86, 86, 86, 158, 158, 159, 159, 162, 162, 215, 215, 216, 216, 251, 251, 253, 253, 269, 269, 270, 270, 307, 310, 438, 440, 542, 545, 606, 607, 769, 769, 770, 770, 772, 772, 774, 774, 782, 782, 784, 784, 789, 790, 790, 791, 791, 797, 797, 798, 798, 800, 850, 850, 880, 881, 917, 918, 945, 950, 966, 967, 978], "ζ = 1/3*": [332, 340, 340, 352, 357, 360, 364, 371, 381, 382, 392, 441, 441, 444, 445, 451, 459, 466, 469, 470, 472, 473, 516, 526, 526, 544, 545, 545, 546, 546, 563, 563, 570, 739, 741, 741, 744, 754, 754, 755, 757, 760, 760, 760, 763, 765, 767, 767, 767, 767, 769, 810, 814, 814, 817, 851, 851, 851, 851, 866, 867, 867, 867, 870, 870, 870], "ζ = 1/2": [275, 275, 299, 299, 299, 300, 321, 328, 330, 331, 356, 357, 371, 372, 372, 377, 378, 386, 399, 410, 420, 427, 554, 556, 565, 571, 585, 588, 601, 613, 624, 625, 629, 759, 762, 763, 763, 763, 764, 765, 768, 768, 769, 769, 770, 770, 771, 771, 772, 772, 773, 784, 788, 789, 793, 839, 841, 842, 845, 852, 855, 855, 860, 861, 862, 864]}, "(0, 0, ζ)": {"ζ = 0": [0, 0, 0, 86, 86, 86, 86, 158, 158, 159, 159, 162, 162, 215, 215, 216, 216, 251, 251, 253, 253, 269, 269, 270, 270, 307, 310, 438, 440, 542, 545, 606, 607, 769, 769, 770, 770, 772, 772, 774, 774, 782, 782, 784, 784, 790, 790, 791, 791, 797, 797, 798, 798, 800, 800, 850, 850, 880, 881, 917, 918, 945, 950, 966, 967, 972], "ζ = 3/4*": [22, 22, 40, 65, 65, 106, 106, 120, 143, 143, 176, 176, 198, 204, 204, 226, 226, 245, 245, 258, 258, 267, 267, 271, 271, 273, 343, 409, 468, 520, 564, 596, 613, 769, 769, 770, 770, 772, 772, 774, 774, 782, 782, 785, 785, 788, 788, 793, 793, 796, 796, 799, 799, 800, 800, 846, 856, 871, 890, 909, 926, 940, 954, 963, 969, 972], "ζ = 3/2": [44, 44, 44, 44, 80, 80, 124, 124, 126, 126, 190, 190, 191, 191, 234, 234, 236, 236, 238, 238, 263, 263, 263, 263, 272, 272, 376, 378, 492, 499, 581, 582, 616, 769, 769, 770, 770, 771, 771, 774, 774, 781, 781, 786, 786, 787, 787, 794, 794, 794, 794, 799, 799, 800, 800, 845, 863, 863, 897, 901, 933, 934, 957, 960, 971, 971]}}, "density_of_states": {"bin_width_cm-1": 50, "percent_of_modes": [0, 0, 1, 1, 2, 6, 9, 9, 6, 4, 5, 6, 1, 0, 1, 30, 3, 12, 3, 1]}, "mean_frequency_cm-1": 602, "mean_frequency_by_element_cm-1": {"Si": 470, "C": 735}, "debye_temperature_of_the_mean_frequency_K": 1156, "widest_gap_cm-1": 110, "branch_groups": [{"branches": 33, "range_cm-1": [0, 629], "kinetic_energy_percent": {"Si": 84, "C": 16}}, {"branches": 22, "range_cm-1": [739, 817], "kinetic_energy_percent": {"C": 82, "Si": 18}}, {"branches": 11, "range_cm-1": [839, 978], "kinetic_energy_percent": {"C": 87, "Si": 13}}], "zero_point_energy_meV_per_atom": 112.0, "vibrational_free_energy_meV_per_atom": {"50 K": 112, "100 K": 112, "200 K": 110, "298 K": 104, "600 K": 58, "1000 K": -51}, "vibrational_entropy_J_per_K_mol_atoms": {"50 K": 0.1, "100 K": 0.7, "200 K": 3.9, "298 K": 8.1, "600 K": 20.3, "1000 K": 31.6}, "isochoric_heat_capacity_J_per_K_mol_atoms": {"50 K": 0.2, "100 K": 2.1, "200 K": 8.0, "298 K": 13.2, "600 K": 20.7, "1000 K": 23.3}, "isochoric_specific_heat_at_298_K_J_per_g_K": 0.66, "mean_on_site_force_constant_N_per_m": {"Si": 421, "C": 406}, "rms_displacement_along_one_axis_at_298_K_Å": {"Si": 0.049, "C": 0.054}, "rms_displacement_along_one_axis_at_0_K_Å": {"Si": 0.039, "C": 0.047}, "rms_displacement_by_axis_at_298_K_Å": {"Si": {"c": 0.049, "perpendicular to c": 0.049}, "C": {"c": 0.054, "perpendicular to c": 0.054}}}, "measured": ["Measured on SiC (3C, F-43m): Debye temperature 1200 K (quoted as acoustic-phonon Debye temperature, approximate).", "Measured on SiC (phase not stated): Debye temperature 1200 K (298 K).", "Measured on SiC (3-layer polytype, F-43m): Debye temperature 1110 K (calorimetric, T→0 limit from published cryogenic heat capacities).", "Measured on SiC (phase not stated): heat capacity 27 J/(mol K), or 13.5 J/(K·mol of atoms) (typical value).", "Measured on SiC (α, P63mc): heat capacity 27 J/(mol K) (pressureless-sintered dense commercial ceramic).", "Measured on SiC (phase not stated): heat capacity 6.37 cal/(mol K) (298 K).", "Measured on SiC (3C (zinc blende), F-43m): highest zone-centre phonon 797.5 cm⁻¹ (292 K, FTIR reflectance).", "Measured on SiC (3-layer polytype, F-43m): highest zone-centre phonon 795 cm⁻¹ (Raman).", "Measured on SiC (phase not stated): standard entropy 16.6 J/(mol K) (298 K).", "Measured on SiC (phase not stated): standard entropy 17 J/(mol K) (298 K).", "Measured on SiC (phase not stated): standard entropy 16.61 J/(mol K), or 8.305 J/(K·mol of atoms) (298.15 K).", "Measured on SiC (cubic, F-43m): zone-centre LO phonon 972 cm⁻¹.", "Measured on SiC (phase not stated): zone-centre LO phonon 960 cm⁻¹ (single crystal, infrared Lorentz oscillator parameter).", "Measured on SiC (3C, F-43m): zone-centre LO phonon 972 cm⁻¹ (bulk value)."], "ground_state": {"method": "r²SCAN", "program": "dft", "energy_above_hull_meV_per_atom": 0, "magnetic_order": "none"}, "notes_on_the_results": {"notes": ["The zone's boundary is listed only where a wave doubles the cell. The softest mode there has 70% of its kinetic energy on Si and 30% on C, and moves the atoms mostly perpendicular to c."]}, "run_times": {"this_property": ["r²SCAN single point, 310 runs: from 12 s (22 atoms, 512 k-points) to 3.7 min (88 atoms, 128 k-points) on 16 vCPUs, summing to 6.4 h.", "r²SCAN DFPT permittivity and Born charges with their ground state (22 atoms, 64 k-points, further k-points of its own for the field's response): 33 s on 16 vCPUs (AMD EPYC).", "phonopy, phonon spectrum and thermal properties from given force constants (22 atoms): 22 s on 4 vCPUs (Intel Xeon).", "phonopy, phonon density of states from given force constants (22 atoms): 11 s on 4 vCPUs (Intel Xeon).", "phonopy, phonon dispersion from given force constants (22 atoms): 3 s on 4 vCPUs (Intel Xeon).", "Together these used 102 vCPU-hours."]}}